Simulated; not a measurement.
{"formula": "KNa2AsS4", "space_group": "I-42m", "property": "Bader charges", "method": {"name": "r²SCAN+rVV10, with Bader's analysis of the density", "program": "our DFT code", "known_error": "In our tests on over 100 crystals, our DFT code's and VASP's mean charges of an element differed by 0.01 e in the median, and by about 0.3 e at most, in perchlorates, where our DFT code's match a calculation with all the electrons."}, "notes": ["A Bader charge is not an oxidation state: in a salt it's usually smaller, and in an alloy it also counts how the atoms share the space.", "Our own script averages the atoms' charges, and gives any maximum of the density on a bond between two like atoms of a non-metal or metalloid to those atoms.", "The remaining notes are on the crystal's structure and ground state.", "The gap in r²SCAN+rVV10 is typically 20 to 30% too narrow, by our tests."], "values": {"mean_charges_e": {"K": 0.83, "Na": 0.85, "As": 1.24, "S": -0.94}, "mean_basin_volumes_Å3": {"K": 21.8, "Na": 10.4, "As": 14.1, "S": 36.5}}, "structure": {"cell": {"a": 7.106, "c": 8.031}, "sites": [["K", "2a", 0, 0, 0], ["Na", "4d", 0, 0.5, 0.25], ["As", "2b", 0, 0, 0.5], ["S", "8i", 0.1798, 0.1798, 0.3496]], "relaxed_in": "r²SCAN+rVV10", "starting_structure": "a calculated one from the Alexandria database"}, "ground_state": {"method": "r²SCAN+rVV10", "program": "our DFT code", "energy_above_hull_meV_per_atom": 9, "magnetic_order": "none"}, "run_times": {"this_property": ["Our DFT code, r²SCAN+rVV10 single point with Bader charges (8 atoms, 192 k-points): 26 s on 4 vCPUs (Intel Xeon)."]}}